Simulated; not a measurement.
{"formula": "Cu2HgSnTe2Se2", "space_group": "Fmm2", "property": "band gap", "method": {"name": "HSE06, without phonons or spin–orbit coupling, but for the values that name the coupling", "program": "dft", "known_error": "In our tests on 80 compounds of Cu or Ag, HSE06 missed the measured gap by 0.35 eV on average, and was usually too narrow."}, "notes": ["The change that spin–orbit coupling makes to the gap is from HSE06 made self-consistent with it.", "Coordinates of k are in the reciprocal axes of the conventional cell.", "The remaining notes are on the crystal's structure and ground state.", "r²SCAN+rVV10 puts Cu's and Ag's filled d levels too high, so such a compound's gap is typically 0.6 to 1.1 eV too narrow, and can close."], "caution": "Some of these results are doubtful; see the notes after them.", "structure": {"cell": {"a": 8.555, "b": 8.524, "c": 11.837}, "sites": [["Cu", "8b", 0.25, 0.25, 0], ["Hg", "4a", 0, 0, 0.232], ["Sn", "4a", 0, 0, 0.7312], ["Te", "8d", 0.2472, 0, 0.8822], ["Se", "8c", 0, 0.2428, 0.5974]], "relaxed_in": "r²SCAN+rVV10", "starting_structure": "a calculated one from the Open Quantum Materials Database"}, "values": {"band_gap_eV": 0.18, "gap_type": "indirect, but nearly direct", "valence_top_at": "Γ", "conduction_bottom_at": "zone-boundary point k = (0, 1, 0)", "least_direct_gap_eV": 0.2, "least_direct_gap_at": "Γ", "band_gap_with_spin_orbit_eV": 0.06, "least_direct_gap_with_spin_orbit_eV": 0.08}, "ground_state": {"method": "r²SCAN+rVV10", "program": "dft", "energy_above_hull_meV_per_atom": 32, "band_gap_eV": 0.0, "band_gap_with_spin_orbit_eV": 0.0, "magnetic_order": "none"}, "notes_on_the_results": {"notes": ["In so narrow a gap the coupling may have inverted the bands, which this calculation doesn't check."]}, "run_times": {"this_property": ["HSE06 single point with band energies, 7 runs (8 atoms, bands at 4 k-points): from 36 s (45 k-points) to 73 s (75 k-points) on 16 vCPUs (AMD EPYC), summing to 5.8 min.", "HSE06 single point, 2 runs (8 atoms): 57 s (45 k-points) and 66 s (75 k-points) on 16 vCPUs (AMD EPYC).", "HSE06+SOC single point with band energies, 7 runs (8 atoms, 45 k-points): from 2.6 min (bands at 4 k-points) to 4.2 min (bands at 17 k-points) on 32 vCPUs (AMD EPYC), summing to 24 min.", "Together these used 15 vCPU-hours."]}}